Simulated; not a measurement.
{"formula": "TiMnRu2", "space_group": "P4/mmm", "property": "Bader charges", "method": {"name": "r²SCAN, with Bader's analysis of the density", "program": "our DFT code", "known_error": "In our tests on over 100 crystals, our DFT code's and VASP's mean charges of an element differed by 0.01 e in the median, and by about 0.3 e at most, in perchlorates, where our DFT code's match a calculation with all the electrons."}, "notes": ["A Bader charge is not an oxidation state: in a salt it's usually smaller, and in an alloy it also counts how the atoms share the space.", "Our own script averages the atoms' charges, and gives any maximum of the density on a bond between two like atoms of a non-metal or metalloid to those atoms.", "Electrons between the atoms, as in an electride, count as an atom's unless the density has a maximum there.", "The remaining notes are on the crystal's structure and ground state.", "r²SCAN can give a metal moments that are too large, or that the real one lacks, and can choose the wrong order."], "structure": {"cell": {"a": 4.259, "c": 3.064}, "sites": [["Ti", "1a", 0, 0, 0], ["Mn", "1c", 0.5, 0.5, 0], ["Ru", "2e", 0, 0.5, 0.5]], "relaxed_in": "r²SCAN", "starting_structure": "a calculated one from the Alexandria database"}, "values": {"mean_charges_e": {"Ti": 1.47, "Mn": 0.62, "Ru": -1.04}, "mean_basin_volumes_Å3": {"Ti": 8.9, "Mn": 10.6, "Ru": 18.1}}, "ground_state": {"method": "r²SCAN", "program": "our DFT code", "energy_above_hull_meV_per_atom": 0, "magnetic_order": "ferromagnetic"}, "run_times": {"this_property": ["Our DFT code, r²SCAN single point with Bader charges (4 atoms, 3,744 k-points, spin-polarised): 78 s on 4 vCPUs (AMD EPYC)."]}}